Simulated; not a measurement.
{"formula": "K3Al2(AsO4)3", "space_group": "Pna2_1", "property": "spin–orbit splittings at the band edges", "method": {"name": "r²SCAN with spin–orbit coupling", "program": "dft", "known_error": "In our tests on 11 semiconductors with no atom heavier than tellurium, r²SCAN's split-off energies were typically 5% under the measured ones (in Carrier and Wei, arXiv:cond-mat/0403409), while its gaps are usually too narrow, and its spin splittings have had only one test against measurement (Sakano et al., arXiv:1205.3005)."}, "notes": ["The bands, and so the gap, were made self-consistent with spin–orbit coupling, with no atom moved.", "The remaining notes are on the crystal's structure and ground state.", "The gap in r²SCAN is typically 20 to 30% too narrow, by our tests."], "values": {"r²SCAN_gap_without_the_coupling_eV": 4.21, "r²SCAN_gap_with_the_coupling_eV": 4.21, "valence_top_at": "Γ", "conduction_bottom_at": "Γ", "valence_spin_splitting_meV": 0, "conduction_spin_splitting_meV": 0, "conduction_spin_splitting_coefficient_α_eV_Å": "under 0.05"}, "structure": {"cell": {"a": 8.84, "b": 17.465, "c": 8.692}, "sites": [["K", "4a", 0.0091, 0.097, 0], ["K", "4a", 0.0497, 0.8548, 0.0317], ["K", "4a", 0.1788, 0.4895, 0.7235], ["Al", "4a", 0.1319, 0.3324, 0.1855], ["Al", "4a", 0.1523, 0.6605, 0.1947], ["As", "4a", 0.1559, 0.2845, 0.8404], ["As", "4a", 0.2069, 0.6864, 0.8292], ["As", "4a", 0.2356, 0.9974, 0.7555], ["O", "4a", 0.0187, 0.29, 0.7045], ["O", "4a", 0.0247, 0.6584, 0.8072], ["O", "4a", 0.0686, 0.2906, 0.0139], ["O", "4a", 0.0742, 0.0314, 0.6867], ["O", "4a", 0.1203, 0.5628, 0.2205], ["O", "4a", 0.171, 0.1269, 0.2528], ["O", "4a", 0.2115, 0.8488, 0.3091], ["O", "4a", 0.2089, 0.4216, 0.1423], ["O", "4a", 0.2176, 0.1923, 0.8339], ["O", "4a", 0.2201, 0.779, 0.7701], ["O", "4a", 0.2346, 0.6913, 0.0221], ["O", "4a", 0.233, 0.9735, 0.9398]], "relaxed_in": "r²SCAN", "starting_structure": "a measured one from the Crystallography Open Database"}, "ground_state": {"method": "r²SCAN", "program": "dft", "energy_above_hull_meV_per_atom": 9, "magnetic_order": "none"}, "notes_on_the_results": {"notes": ["Without the coupling, neither edge is a threefold level that lies clear of the other bands, so no split-off energy is given.", "Spins at the valence edge: the band's two branches lie within 1 meV of each other. At Γ the level is fourfold, or nearly, so no one linear coefficient describes it.", "Spins at the conduction edge: the band's two branches lie within 1 meV of each other. Near Γ they have no splitting that is linear in k, or one with a coefficient under 0.05 eV Å."]}, "run_times": {"this_property": ["r²SCAN+SOC single point with band energies (80 atoms, 8 k-points, with a search for the band edges over many further k-points): 12 min on 16 vCPUs (AMD EPYC)."]}}